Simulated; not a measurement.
{"formula": "KCa2(HPO4)(H2PO4)3·2H2O", "space_group": "P1", "property": "surface energy and band edges", "of": {"face": "(0 1 0)", "terminations": ["half a plane of H, with O at 0.17 Å, H (out of KHO) at 0.50 Å, H at 0.69 Å and O at 0.98 Å beneath it as cut", "H, with KO (out of KHO) at 0.27 Å, half a plane of H at 0.76 Å and O at 0.97 Å beneath it as cut"]}, "method": {"name": "r²SCAN on a slab", "program": "dft"}, "notes": ["The cut isn't flat, but goes round some atoms.", "The slab's two sides differ, so its energy and stress are their means, and any pair of numbers is in the order of the terminations.", "The slab is bare and stoichiometric. A learned potential (PET-OMat) chose its cut.", "The remaining notes are on the crystal's structure and ground state.", "The gap in r²SCAN is typically 20 to 30% too narrow, by our tests."], "caution": "Some of these results are doubtful; see the notes after them.", "structure": {"cell": {"a": 5.65, "b": 6.231, "c": 12.24, "alpha": 76.39, "beta": 84.56, "gamma": 65.21}, "sites": [["K", "1a", -0.0097, -0.0017, 0.0141], ["Ca", "1a", 0.5106, 0.6839, 0.5696], ["Ca", "1a", 0.513, 0.2771, 0.3705], ["H", "1a", 0.1303, 0.056, 0.2669], ["H", "1a", 0.1415, 0.3958, 0.6577], ["H", "1a", 0.2859, 0.3084, 0.1684], ["H", "1a", 0.4679, 0.0413, 0.1713], ["H", "1a", 0.4682, 0.0083, 0.9491], ["H", "1a", 0.486, 0.4714, 0.9648], ["H", "1a", 0.5412, 0.9192, 0.7639], ["H", "1a", 0.7862, 0.6779, 0.7738], ["H", "1a", 0.8747, 0.5687, 0.2787], ["H", "1a", 0.8881, 0.9171, 0.6717], ["H", "1a", 0.9564, 0.4946, 0.9875], ["P", "1a", 0.0083, 0.7701, 0.3708], ["P", "1a", 0.0139, 0.193, 0.5655], ["P", "1a", 0.3326, 0.3723, 0.8333], ["P", "1a", 0.6259, 0.6149, 0.1093], ["O", "1a", 0.0413, 0.5788, 0.2993], ["O", "1a", 0.048, 0.947, 0.6502], ["O", "1a", 0.0637, 0.5307, 0.8686], ["O", "1a", 0.2577, 0.6623, 0.4367], ["O", "1a", 0.2694, 0.1251, 0.5041], ["O", "1a", 0.3664, 0.1529, 0.2208], ["O", "1a", 0.3766, 0.4147, 0.7077], ["O", "1a", 0.3779, 0.0937, 0.8724], ["O", "1a", 0.4149, 0.5672, 0.0634], ["O", "1a", 0.5509, 0.3911, 0.8949], ["O", "1a", 0.5851, 0.8811, 0.0653], ["O", "1a", 0.6404, 0.5484, 0.237], ["O", "1a", 0.6618, 0.8097, 0.7185], ["O", "1a", 0.7534, 0.8393, 0.4327], ["O", "1a", 0.763, 0.3026, 0.5005], ["O", "1a", 0.9035, 0.4464, 0.0681], ["O", "1a", 0.9764, 0.0145, 0.2832], ["O", "1a", 0.9777, 0.3863, 0.6364]], "relaxed_in": "r²SCAN", "starting_structure": "a calculated one from the Materials Project", "slab": {"atoms": 108, "thickness_A": 16.6, "surface_cell": {"a": 5.65, "b": 12.24, "gamma": 95.4}}}, "values": {"mean_surface_energy_J_per_m2": null, "ionisation_energy_eV": null, "electron_affinity_eV": null}, "ground_state": {"method": "r²SCAN", "program": "dft", "energy_above_hull_meV_per_atom": 1, "magnetic_order": "none"}, "notes_on_the_results": {"notes": ["As cut, the slab has an electric field inside, from a polar cut or from charge that passes between its sides, and it wasn't relaxed. Another termination of this face needn't have one. Such a field tilts a slab's levels, and makes its energy depend on its thickness. So its figures are unreliable, and none is given as a value.", "The cut breaks 5.8 Ca–O (2.44 to 2.72 Å) and 4.4 K–O (2.84 to 2.86 Å) bonds per nm², besides 1.5 H–O (1.51 Å) contacts and 5.8 H···O (1.68 to 1.84 Å) hydrogen bonds, for the two new faces together."], "on_the_method": {"known_error": "None applies, since it gives no value."}}, "run_times": {"this_property": ["The learned potential PET-OMat, first guess at the structure, which DFT may not use (36 atoms): 23 s on 4 vCPUs (AMD EPYC).", "The learned potential PET-OMat, screening and relaxations of candidate slabs, 7 runs: from 3.5 min (at most 128 atoms, 1 face) to 18 min (at most 128 atoms, 14 faces) on 16 vCPUs (AMD EPYC), summing to 53 min.", "r²SCAN single point, 16 runs: from 13 s (36 atoms, 48 k-points) to 2.0 min (180 atoms, 8 k-points, cell with vacuum) on 16 vCPUs (AMD EPYC), summing to 13 min.", "r²SCAN relaxation in a fixed cell, 3 runs (6 k-points, cell with vacuum): from 1.7 min (108 atoms, 12 steps) to 2.8 min (180 atoms, 11 steps) on 16 vCPUs (AMD EPYC), summing to 6.6 min.", "r²SCAN single point with band energies, 2 runs: 10 s (36 atoms, 24 k-points, bands at 1 k-point) and 3.8 min (180 atoms, 8 k-points, bands at 17 k-points, cell with vacuum) on 16 vCPUs (AMD EPYC).", "r²SCAN single point with band energies (36 atoms, 18 k-points, bands at 1 k-point): 21 s on 4 vCPUs (AMD EPYC).", "HSE06 single point with band energies (36 atoms, 18 k-points, bands at 2 k-points): 29 s on 16 vCPUs (AMD EPYC).", "Together these used 21 vCPU-hours.", "These runs were for 7 cuts of its faces together."]}}